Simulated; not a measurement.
{"formula": "Sc2NiZn16", "space_group": "R3m", "property": "optical response and colour of a metal", "method": {"name": "r²SCAN", "program": "dft", "known_error": "In our tests on 21 metals, its reflectance near 633 nm missed the measured one by 4 percentage points in the median, but by 19 to 28 in copper, TiN and AuAl₂, and in an earlier test by 38 in VN."}, "notes": ["The spectrum is that of independent particles, without local fields or spin–orbit coupling. The free electrons' damping isn't calculated, but taken as 0.1 eV. The transitions between bands are smeared by 0.1 eV, and their lifetimes, which would smooth peaks and dips, are left out.", "A reflectance is a flat surface's at normal incidence, and the colour is that of its mirror reflection in daylight. They and ε are means over polarisations. The film is free-standing and has that mean ε, and the sunlight is AM1.5G. The sphere is far smaller than the wavelength, and a value for a range is a mean over photon energy. The dip is the lowest clear local minimum from 390 to 750 nm, and its place is only rough.", "The lowest plasmon is taken as the first energy at which ε₁ rises through zero with an ε₂ under 2, or under 5 if that zero is sharp. The strongest peak of energy loss can lie far higher. Over 8 eV ε₁ often grazes zero, so the plasmon can be many eV wide, and another zero could have counted. Its energy hasn't been tested against measurement."], "structure": {"cell": {"a": 8.679, "c": 12.806}, "sites": [["Sc", "3a", 0, 0, 0], ["Sc", "3a", 0, 0, 0.3391], ["Ni", "3a", 0, 0, 0.5664], ["Zn", "3a", 0, 0, 0.7635], ["Zn", "9b", 0.1624, 0.8376, 0.4985], ["Zn", "9b", 0.1649, 0.8351, 0.1493], ["Zn", "9b", 0.173, 0.827, 0.8483], ["Zn", "18c", 0.0384, 0.3714, 0.331]], "relaxed_in": "r²SCAN", "starting_structure": "a calculated one from the Alexandria database"}, "values": {"unscreened_plasma_energy_of_free_electrons_eV": 3.51, "least_unscreened_plasma_energy_over_polarisations_eV": 3.32, "polarisation_of_plasmon_and_onset": "along c", "lowest_plasmon_eV": 13.0, "interband_onset_eV": null, "reflectance_percent": {"450 nm": 57, "550 nm": 54, "633 nm": 55, "650 nm": 55}, "permittivity_at_633_nm": {"ε1": -0.62, "ε2": 21}, "dip_in_reflectance": {"wavelength_nm": 500, "reflectance_percent": 53}, "interband_ε2": {"0.5 eV": 130, "0.75 eV": 65, "1 eV": 37, "1.25 eV": 27, "1.5 eV": 22, "2 eV": 21, "3 eV": 22, "5 eV": 6.4}, "plasmonic_quality_−ε1/ε2_at_633_nm": 0.03, "colour_CIELAB": {"L*": 79, "a*": 2, "b*": -2, "C*": 2}, "sunlight_absorbed_by_an_opaque_piece_percent": 36, "daylight_through_a_10_nm_film_percent": 21, "width_of_hyperbolic_range_eV": 0.0, "absorption_of_a_small_sphere_in_water_um2_per_um3": {"400 to 700 nm": 12, "700 to 1350 nm": 5.1}, "mean_interband_ε2_from_800_to_2500_nm": 49}, "ground_state": {"method": "r²SCAN", "program": "dft", "energy_above_hull_meV_per_atom": 23, "magnetic_order": "none"}, "notes_on_the_results": {"notes": ["The free electrons' plasma energy is 3.51 eV (3.3 across c and 3.9 along c). The plasmon is given for light polarised along c, where the crystal conducts best. That polarisation's ε₁ first rises through zero at 1.98 eV, but with an ε₂ of 19 that is too damped to count as a plasmon. The lowest zero that is sharp, or has little loss, is the plasmon at 13.00 eV.", "For light polarised along c, the ε₂ of the transitions between bands is already over 1 at 0.3 eV, the lowest energy that is looked at, so no onset is given. A clear window, in which it stays under 1 just above the plasmon, is looked for only where the plasmon lies under 5 eV.", "At 633 nm, depending on the polarisation, it reflects 56% across c and 53% along c, a contrast of 3 points.", "The absorption of a small sphere of it in water has no strong, clear peak between 0.5 and 5 eV, but rises to 54 μm² per μm³ by 5 eV. The sphere's plasmon needs ε₁ near −3.5 and a small ε₂.", "From 1.98 eV to 2.43 eV, ε₁ is negative for one polarisation and positive for another. But to count as hyperbolic it has to be larger in size than ε₂ in both, and no such range is 0.05 eV wide. Within that stretch it comes nearest at 2.24 eV, where ε is −1.7 + 20i across c and 4.2 + 21i along c."]}, "run_times": {"this_property": ["r²SCAN single point with independent-particle optics (19 atoms, 200 k-points, 217 bands, k·p interpolation between the k-points): 3.7 min on 4 vCPUs (AMD EPYC)."]}}